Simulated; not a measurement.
{"formula": "CuZnP2O7", "space_group": "P-1", "property": "Bader charges", "method": {"name": "r²SCAN+U (U = 3 eV on Cu), with Bader's analysis of the density", "program": "our DFT code", "known_error": "In our tests on over 100 crystals, our DFT code's and VASP's mean charges of an element differed by 0.01 e in the median, and by about 0.3 e at most, in perchlorates, where our DFT code's match a calculation with all the electrons."}, "notes": ["Sites are numbered by element in the order of the structure's list, and are given only where an element's atoms differ by 0.05 e or more.", "A Bader charge is not an oxidation state: in a salt it's usually smaller, and in an alloy it also counts how the atoms share the space.", "Our own script averages the atoms' charges, and gives any maximum of the density on a bond between two like atoms of a non-metal or metalloid to those atoms.", "The remaining notes are on the crystal's structure and ground state.", "In our tests on ten oxides and oxychlorides of divalent Cu, the gap in r²SCAN with a U missed measured ones by 0.4 eV on average, and was from 1.0 too narrow to 0.4 too wide.", "r²SCAN+U can choose the wrong magnetic order, or give one to a crystal that really has none."], "caution": "The crystal's structure or ground state is in some doubt; see the notes after the results.", "structure": {"cell": {"a": 6.081, "b": 6.286, "c": 7.078, "alpha": 69.54, "beta": 76.26, "gamma": 80.81}, "sites": [["Cu", "2i", 0.1605, 0.0937, 0.2774], ["Zn", "2i", 0.4406, 0.2846, 0.6999], ["P", "2i", 0.0988, 0.6396, 0.1738], ["P", "2i", 0.3426, 0.7898, 0.7349], ["O", "2i", 0.1001, 0.3952, 0.3097], ["O", "2i", 0.1322, 0.246, 0.8682], ["O", "2i", 0.1547, 0.9498, 0.6417], ["O", "2i", 0.2338, 0.785, 0.2348], ["O", "2i", 0.2485, 0.6231, 0.9553], ["O", "2i", 0.4572, 0.6301, 0.6138], ["O", "2i", 0.4887, 0.0675, 0.2425]], "relaxed_in": "r²SCAN+U (U = 3 eV on Cu)", "starting_structure": "a calculated one from the Alexandria database"}, "values": {"mean_charges_e": {"Cu": 1.35, "Zn": 1.45, "P": 3.89, "O": -1.51}, "charges_of_unlike_sites_e": {"O1": -1.49, "O2": -1.51, "O3": -1.49, "O4": -1.48, "O5": -1.62, "O6": -1.51, "O7": -1.49}, "mean_basin_volumes_Å3": {"Cu": 9.8, "Zn": 10.2, "P": 2.8, "O": 13.9}}, "ground_state": {"method": "r²SCAN+U", "program": "our DFT code", "energy_above_hull_meV_per_atom": 10, "magnetic_order": "antiferromagnetic"}, "notes_on_the_results": {"notes": ["The remaining notes are on the crystal's structure and ground state.", "The crystal lies 10 meV per atom above another structure of this formula, one from the Materials Project in space group P-1 too but with its atoms arranged differently."]}, "run_times": {"this_property": ["Our DFT code, r²SCAN+U single point with Bader charges (44 atoms, 84 k-points, spin-polarised): 96 s on 16 vCPUs (AMD EPYC)."]}}